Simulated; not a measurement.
{"material": "amorphous Nd₀.₇Al₀.₃O₁.₅ on 4H-SiC", "family": "amorphous insulators on GaN and silicon carbide", "design": {"channel": "4H-SiC", "host": "Nd", "guest": "Al", "share": 0.3, "nitrogen": 0}, "what": "one periodic stack of amorphous Nd₀.₇Al₀.₃O₁.₅ and 4H-SiC(0001), with two interfaces", "formula": "Al12Nd28C120H24O72Si120", "method": "Quenched from the melt with the learned potential PET-MAD, and partly relaxed in r²SCAN (our DFT code) with the channel's inner planes held. The barriers use this stack's line-up, HSE06 edges for the channel, and dielectric-dependent PBE0 edges for the vibrating glass. The channel is two mirrored halves, whose backs are capped with hydrogen and face each other across a gap.", "check_against_measurements": {"summary": "Barriers for holes were compared with 18 photoemission values from three groups, mostly of simple oxides on GaN. A change of insulator within one group's values was 0.63 eV off, against 1.03 eV for predicting no change, but among the metal oxides alone it was hardly better than predicting no change. Barriers for electrons failed the same check (1.6 eV off, no better than no change), and oxynitrides, the interface's own dipole and the other properties are unchecked.", "properties": {"barrier for holes": {"bar": "missed, with an error in a change of 0.63 eV, where 0.5 was allowed and predicting no change gives 1.03", "least_change_taken_as_resolved": "0.65 eV"}}, "failed": {"barrier for electrons": "an error in a change of 1.63 eV, against a bar of 0.50 and 1.60 for predicting no change"}}, "known_limit": "Against 12 measured cases on GaN and SiC, ten of this method's conduction edges were within about 0.8 eV, as often high as low. MgO's was about 3 eV too low, and that of an oxide of Al and Ti 1.5 eV too high. So a change in the barrier for electrons between insulators was no better than predicting none. Where our DFT code holds a lanthanide's 4f shell in the core, it uses pslibrary's PAW files with an added f projector. That projector was set by agreement with VASP, so a repeat in VASP isn't wholly independent.", "caveats": ["The learned potential treated Nd as La. DFT has Nd with its 4f shell in the core, so the edges leave out any 4f levels.", "By our own rule, a cell is partly crystallised if its cations' strongest Bragg peak is over half a perfect crystal's. Glassy ones have 0.15 to 0.4 of it, and some lie between.", "The hybrid's gaps of these glasses can miss those of real films by about 2 eV either way. Silica's is 9.9 eV against a measured 8.9 (Afanas'ev and Stesmans, 2000), and MgO's barriers on GaN are 2.3 eV for holes and 0.1 for electrons, against a measured 1.2 and 2.8 (Supardan and colleagues, 2019)."], "quench_ps": 13.8, "partly_crystallised": false, "strongest_bragg_peak_of_the_cations": 0.183, "barriers_ev": {"electrons": 0.991, "holes": 1.593}, "r2scan_gap_at_one_k_point_ev": 1.799, "largest_force_left_ev_angstrom": 0.514, "structure_from_learned_potential": {"lattice_angstrom": [[9.228, 5.328, 0.0], [-9.228, 5.328, 0.0], [0.0, 0.0, 47.418]], "sites_fractional": [["Si", 0.0004, 0.5014, 0.5771], ["Si", 0.1668, 0.836, 0.5784], ["Si", 0.9962, 0.9988, 0.5796], ["Si", 0.1684, 0.3353, 0.5781], ["Si", 0.3339, 0.6663, 0.573], ["Si", 0.3334, 0.1715, 0.5792], ["Si", 0.5045, 0.5071, 0.5784], ["Si", 0.6655, 0.8382, 0.5777], ["Si", 0.4966, 0.0012, 0.5781], ["Si", 0.6664, 0.3344, 0.5789], ["Si", 0.8333, 0.6687, 0.5781], ["Si", 0.8339, 0.1701, 0.5791], ["C", 0.1656, 0.6683, 0.5642], ["C", 0.332, 0.0032, 0.5649], ["C", 0.1647, 0.1667, 0.5654], ["C", 0.3349, 0.4996, 0.5638], ["C", 0.4992, 0.8367, 0.5636], ["C", 0.5015, 0.3368, 0.5654], ["C", 0.6693, 0.672, 0.5646], ["C", 0.8335, 0.0039, 0.565], ["C", 0.6656, 0.1676, 0.5654], ["C", 0.8329, 0.5011, 0.5646], ["C", 0.9997, 0.8341, 0.5651], ["C", 0.0013, 0.3355, 0.5648], ["Si", 0.1664, 0.667, 0.5243], ["Si", 0.333, 0.0009, 0.5252], ["Si", 0.166, 0.1662, 0.5254], ["Si", 0.3337, 0.4996, 0.5243], ["Si", 0.5, 0.834, 0.5242], ["Si", 0.5003, 0.3337, 0.5254], ["Si", 0.6675, 0.6676, 0.525], ["Si", 0.8337, 0.0009, 0.5253], ["Si", 0.6664, 0.1668, 0.5253], ["Si", 0.8329, 0.5, 0.5249], ["Si", 0.9999, 0.8337, 0.5252], ["Si", 0.9999, 0.3331, 0.525], ["C", 0.1667, 0.5, 0.5117], ["C", 0.3333, 0.8333, 0.5117], ["C", 0.1667, 1.0, 0.5117], ["C", 0.3333, 0.3333, 0.5117], ["C", 0.5, 0.6667, 0.5117], ["C", 0.5, 0.1667, 0.5117], ["C", 0.6667, 0.5, 0.5117], ["C", 0.8333, 0.8333, 0.5117], ["C", 0.6667, 1.0, 0.5117], ["C", 0.8333, 0.3333, 0.5117], ["C", 0.0, 0.6667, 0.5117], ["C", 0.0, 0.1667, 0.5117], ["Si", 0.1667, 0.5, 0.4717], ["Si", 0.3333, 0.8333, 0.4717], ["Si", 0.1667, 1.0, 0.4717], ["Si", 0.3333, 0.3333, 0.4717], ["Si", 0.5, 0.6667, 0.4717], ["Si", 0.5, 0.1667, 0.4717], ["Si", 0.6667, 0.5, 0.4717], ["Si", 0.8333, 0.8333, 0.4717], ["Si", 0.6667, 1.0, 0.4717], ["Si", 0.8333, 0.3333, 0.4717], ["Si", 0.0, 0.6667, 0.4717], ["Si", 0.0, 0.1667, 0.4717], ["C", 0.1667, 0.6667, 0.4584], ["C", 0.3333, 0.0, 0.4584], ["C", 0.1667, 0.1667, 0.4584], ["C", 0.3333, 0.5, 0.4584], ["C", 0.5, 0.8333, 0.4584], ["C", 0.5, 0.3333, 0.4584], ["C", 0.6667, 0.6667, 0.4584], ["C", 0.8333, 0.0, 0.4584], ["C", 0.6667, 0.1667, 0.4584], ["C", 0.8333, 0.5, 0.4584], ["C", 0.0, 0.8333, 0.4584], ["C", 0.0, 0.3333, 0.4584], ["Si", 0.1667, 0.6667, 0.4186], ["Si", 0.3333, 0.0, 0.4186], ["Si", 0.1667, 0.1667, 0.4186], ["Si", 0.3333, 0.5, 0.4186], ["Si", 0.5, 0.8333, 0.4186], ["Si", 0.5, 0.3333, 0.4186], ["Si", 0.6667, 0.6667, 0.4186], ["Si", 0.8333, 0.0, 0.4186], ["Si", 0.6667, 0.1667, 0.4186], ["Si", 0.8333, 0.5, 0.4186], ["Si", 0.0, 0.8333, 0.4186], ["Si", 0.0, 0.3333, 0.4186], ["C", 1.0, 0.5, 0.4055], ["C", 0.1667, 0.8333, 0.4055], ["C", 0.0, 0.0, 0.4055], ["C", 0.1667, 0.3333, 0.4055], ["C", 0.3333, 0.6667, 0.4055], ["C", 0.3333, 0.1667, 0.4055], ["C", 0.5, 0.5, 0.4055], ["C", 0.6667, 0.8333, 0.4055], ["C", 0.5, 1.0, 0.4055], ["C", 0.6667, 0.3333, 0.4055], ["C", 0.8333, 0.6667, 0.4055], ["C", 0.8333, 0.1667, 0.4055], ["Si", 1.0, 0.5, 0.3655], ["Si", 0.1667, 0.8333, 0.3655], ["Si", 0.0, 0.0, 0.3655], ["Si", 0.1667, 0.3333, 0.3655], ["Si", 0.3333, 0.6667, 0.3655], ["Si", 0.3333, 0.1667, 0.3655], ["Si", 0.5, 0.5, 0.3655], ["Si", 0.6667, 0.8333, 0.3655], ["Si", 0.5, 1.0, 0.3655], ["Si", 0.6667, 0.3333, 0.3655], ["Si", 0.8333, 0.6667, 0.3655], ["Si", 0.8333, 0.1667, 0.3655], ["C", 0.1667, 0.6667, 0.3522], ["C", 0.3333, 0.0, 0.3522], ["C", 0.1667, 0.1667, 0.3522], ["C", 0.3333, 0.5, 0.3522], ["C", 0.5, 0.8333, 0.3522], ["C", 0.5, 0.3333, 0.3522], ["C", 0.6667, 0.6667, 0.3522], ["C", 0.8333, 0.0, 0.3522], ["C", 0.6667, 0.1667, 0.3522], ["C", 0.8333, 0.5, 0.3522], ["C", 0.0, 0.8333, 0.3522], ["C", 0.0, 0.3333, 0.3522], ["H", 0.1667, 0.6667, 0.3297], ["H", 0.3333, 0.0, 0.3297], ["H", 0.1667, 0.1667, 0.3297], ["H", 0.3333, 0.5, 0.3297], ["H", 0.5, 0.8333, 0.3297], ["H", 0.5, 0.3333, 0.3297], ["H", 0.6667, 0.6667, 0.3297], ["H", 0.8333, 0.0, 0.3297], ["H", 0.6667, 0.1667, 0.3297], ["H", 0.8333, 0.5, 0.3297], ["H", 0.0, 0.8333, 0.3297], ["H", 0.0, 0.3333, 0.3297], ["Si", 0.0007, 0.499, 0.0016], ["Si", 0.1677, 0.8341, 0.0011], ["Si", 0.0039, 0.0044, 0.0], ["Si", 0.1679, 0.3404, 0.0019], ["Si", 0.3365, 0.6691, 0.0], ["Si", 0.3359, 0.1684, 0.0005], ["Si", 0.5031, 0.4967, 0.9998], ["Si", 0.6708, 0.8342, 0.997], ["Si", 0.5014, 0.0017, 0.999], ["Si", 0.6685, 0.3349, 0.0014], ["Si", 0.8379, 0.6664, 0.9971], ["Si", 0.8349, 0.1714, 0.9991], ["C", 0.169, 0.6672, 0.0137], ["C", 0.335, 0.0015, 0.0133], ["C", 0.1703, 0.1716, 0.0133], ["C", 0.339, 0.504, 0.0136], ["C", 0.5037, 0.835, 0.0121], ["C", 0.501, 0.3325, 0.0145], ["C", 0.6703, 0.667, 0.0115], ["C", 0.8343, 0.0016, 0.0122], ["C", 0.6668, 0.167, 0.0135], ["C", 0.8359, 0.5022, 0.0134], ["C", 0.0003, 0.834, 0.0128], ["C", 0.0001, 0.3341, 0.0148], ["Si", 0.1672, 0.6672, 0.0534], ["Si", 0.3334, 0.0, 0.0531], ["Si", 0.1672, 0.1675, 0.0531], ["Si", 0.3348, 0.5011, 0.0532], ["Si", 0.5012, 0.8337, 0.0524], ["Si", 0.5, 0.3331, 0.0536], ["Si", 0.6677, 0.6672, 0.0521], ["Si", 0.8329, 0.9999, 0.0523], ["Si", 0.6665, 0.1663, 0.053], ["Si", 0.8336, 0.5008, 0.0531], ["Si", 0.9996, 0.833, 0.0528], ["Si", 0.9994, 0.3329, 0.0537], ["C", 0.1667, 0.5, 0.0663], ["C", 0.3333, 0.8333, 0.0663], ["C", 0.1667, 1.0, 0.0663], ["C", 0.3333, 0.3333, 0.0663], ["C", 0.5, 0.6667, 0.0663], ["C", 0.5, 0.1667, 0.0663], ["C", 0.6667, 0.5, 0.0663], ["C", 0.8333, 0.8333, 0.0663], ["C", 0.6667, 1.0, 0.0663], ["C", 0.8333, 0.3333, 0.0663], ["C", 0.0, 0.6667, 0.0663], ["C", 0.0, 0.1667, 0.0663], ["Si", 0.1667, 0.5, 0.1062], ["Si", 0.3333, 0.8333, 0.1062], ["Si", 0.1667, 1.0, 0.1062], ["Si", 0.3333, 0.3333, 0.1062], ["Si", 0.5, 0.6667, 0.1062], ["Si", 0.5, 0.1667, 0.1062], ["Si", 0.6667, 0.5, 0.1062], ["Si", 0.8333, 0.8333, 0.1062], ["Si", 0.6667, 1.0, 0.1062], ["Si", 0.8333, 0.3333, 0.1062], ["Si", 0.0, 0.6667, 0.1062], ["Si", 0.0, 0.1667, 0.1062], ["C", 0.1667, 0.6667, 0.1195], ["C", 0.3333, 0.0, 0.1195], ["C", 0.1667, 0.1667, 0.1195], ["C", 0.3333, 0.5, 0.1195], ["C", 0.5, 0.8333, 0.1195], ["C", 0.5, 0.3333, 0.1195], ["C", 0.6667, 0.6667, 0.1195], ["C", 0.8333, 0.0, 0.1195], ["C", 0.6667, 0.1667, 0.1195], ["C", 0.8333, 0.5, 0.1195], ["C", 0.0, 0.8333, 0.1195], ["C", 0.0, 0.3333, 0.1195], ["Si", 0.1667, 0.6667, 0.1593], ["Si", 0.3333, 0.0, 0.1593], ["Si", 0.1667, 0.1667, 0.1593], ["Si", 0.3333, 0.5, 0.1593], ["Si", 0.5, 0.8333, 0.1593], ["Si", 0.5, 0.3333, 0.1593], ["Si", 0.6667, 0.6667, 0.1593], ["Si", 0.8333, 0.0, 0.1593], ["Si", 0.6667, 0.1667, 0.1593], ["Si", 0.8333, 0.5, 0.1593], ["Si", 0.0, 0.8333, 0.1593], ["Si", 0.0, 0.3333, 0.1593], ["C", 1.0, 0.5, 0.1725], ["C", 0.1667, 0.8333, 0.1725], ["C", 0.0, 0.0, 0.1725], ["C", 0.1667, 0.3333, 0.1725], ["C", 0.3333, 0.6667, 0.1725], ["C", 0.3333, 0.1667, 0.1725], ["C", 0.5, 0.5, 0.1725], ["C", 0.6667, 0.8333, 0.1725], ["C", 0.5, 1.0, 0.1725], ["C", 0.6667, 0.3333, 0.1725], ["C", 0.8333, 0.6667, 0.1725], ["C", 0.8333, 0.1667, 0.1725], ["Si", 1.0, 0.5, 0.2124], ["Si", 0.1667, 0.8333, 0.2124], ["Si", 0.0, 0.0, 0.2124], ["Si", 0.1667, 0.3333, 0.2124], ["Si", 0.3333, 0.6667, 0.2124], ["Si", 0.3333, 0.1667, 0.2124], ["Si", 0.5, 0.5, 0.2124], ["Si", 0.6667, 0.8333, 0.2124], ["Si", 0.5, 1.0, 0.2124], ["Si", 0.6667, 0.3333, 0.2124], ["Si", 0.8333, 0.6667, 0.2124], ["Si", 0.8333, 0.1667, 0.2124], ["C", 0.1667, 0.6667, 0.2257], ["C", 0.3333, 0.0, 0.2257], ["C", 0.1667, 0.1667, 0.2257], ["C", 0.3333, 0.5, 0.2257], ["C", 0.5, 0.8333, 0.2257], ["C", 0.5, 0.3333, 0.2257], ["C", 0.6667, 0.6667, 0.2257], ["C", 0.8333, 0.0, 0.2257], ["C", 0.6667, 0.1667, 0.2257], ["C", 0.8333, 0.5, 0.2257], ["C", 0.0, 0.8333, 0.2257], ["C", 0.0, 0.3333, 0.2257], ["H", 0.1667, 0.6667, 0.2483], ["H", 0.3333, 0.0, 0.2483], ["H", 0.1667, 0.1667, 0.2483], ["H", 0.3333, 0.5, 0.2483], ["H", 0.5, 0.8333, 0.2483], ["H", 0.5, 0.3333, 0.2483], ["H", 0.6667, 0.6667, 0.2483], ["H", 0.8333, 0.0, 0.2483], ["H", 0.6667, 0.1667, 0.2483], ["H", 0.8333, 0.5, 0.2483], ["H", 0.0, 0.8333, 0.2483], ["H", 0.0, 0.3333, 0.2483], ["O", 0.591, 0.2499, 0.9189], ["O", 0.2072, 0.593, 0.7259], ["Al", 0.3065, 0.9523, 0.7991], ["Nd", 0.333, 0.755, 0.6349], ["O", 0.1523, 0.302, 0.7475], ["Al", 0.1329, 0.5191, 0.8922], ["O", 0.5, 0.4717, 0.9656], ["Nd", 0.4375, 0.6739, 0.6999], ["O", 0.5788, 0.5801, 0.6775], ["O", 0.9512, 0.3878, 0.7533], ["O", 0.542, 0.2971, 0.7367], ["Nd", 0.3882, 0.0727, 0.7118], ["O", 0.7651, 0.6847, 0.8408], ["O", 0.8399, 0.1846, 0.6133], ["O", 0.7163, 0.7714, 0.9013], ["O", 0.1677, 0.9967, 0.9158], ["O", 0.6523, 0.8444, 0.6113], ["O", 0.6839, 0.3462, 0.6137], ["O", 0.7081, 0.1459, 0.7809], ["Nd", 0.9353, 0.9217, 0.8201], ["O", 0.2257, 0.0957, 0.7392], ["O", 0.8363, 0.7137, 0.7851], ["O", 0.8651, 0.4859, 0.6626], ["O", 0.4231, 0.3491, 0.9166], ["O", 0.8328, 0.1873, 0.9656], ["Al", 0.8377, 0.5036, 0.6268], ["O", 0.9882, 0.9742, 0.8663], ["Al", 0.075, 0.1097, 0.7457], ["Nd", 0.2287, 0.0377, 0.8665], ["Nd", 0.9068, 0.1521, 0.8713], ["O", 0.7049, 0.5099, 0.8915], ["O", 0.3469, 0.1749, 0.9657], ["O", 0.985, 0.9806, 0.6135], ["Al", 0.5045, 0.3085, 0.9475], ["O", 0.0088, 0.497, 0.9672], ["O", 0.9719, 0.0562, 0.7767], ["O", 0.4691, 0.2648, 0.8594], ["Nd", 0.3757, 0.381, 0.6479], ["Nd", 0.0008, 0.277, 0.7956], ["O", 0.1331, 0.193, 0.6679], ["O", 0.3336, 0.1804, 0.6133], ["Nd", 0.0403, 0.6832, 0.691], ["Nd", 0.75, 0.1357, 0.7325], ["O", 0.3146, 0.8994, 0.8818], ["Al", 0.5442, 0.3367, 0.8921], ["Al", 0.6524, 0.9902, 0.8017], ["O", 0.509, 0.5877, 0.7431], ["O", 0.5014, 0.5965, 0.8715], ["Nd", 0.1684, 0.2113, 0.9334], ["Nd", 0.6004, 0.2495, 0.8178], ["Nd", 0.3879, 0.706, 0.7714], ["Nd", 0.843, 0.4534, 0.9281], ["Nd", 0.6581, 0.4276, 0.6986], ["Nd", 0.0272, 0.3444, 0.6467], ["Nd", 0.2927, 0.876, 0.9314], ["Nd", 0.1662, 0.002, 0.6455], ["Al", 0.7337, 0.5784, 0.8107], ["O", 0.2354, 0.5746, 0.8617], ["Nd", 0.9164, 0.8616, 0.9272], ["O", 0.1731, 0.8305, 0.6125], ["Al", 0.1641, 0.5183, 0.9485], ["O", 0.4942, 0.9996, 0.965], ["O", 0.2663, 0.4924, 0.7954], ["O", 0.932, 0.0274, 0.721], ["O", 0.5493, 0.449, 0.8062], ["O", 0.9264, 0.0846, 0.9171], ["O", 0.3982, 0.1417, 0.7923], ["O", 0.5098, 0.5231, 0.6121], ["O", 0.2563, 0.5426, 0.6618], ["O", 0.875, 0.6333, 0.7275], ["O", 0.8302, 0.654, 0.6131], ["Al", 0.0885, 0.406, 0.7298], ["O", 0.8183, 0.4708, 0.8068], ["O", 0.1632, 0.9231, 0.8217], ["O", 0.6725, 0.8312, 0.9626], ["O", 0.4696, 0.9433, 0.8135], ["O", 0.6668, 0.0452, 0.881], ["O", 0.9492, 0.3824, 0.8917], ["O", 0.3219, 0.6596, 0.9652], ["O", 0.5317, 0.8429, 0.6634], ["O", 0.6331, 0.8294, 0.7877], ["O", 0.5782, 0.8805, 0.7309], ["O", 0.9651, 0.8235, 0.6713], ["Nd", 0.3983, 0.3416, 0.7648], ["O", 0.463, 0.8114, 0.9154], ["Nd", 0.6814, 0.0321, 0.9307], ["Nd", 0.9824, 0.615, 0.7692], ["O", 0.4866, 0.9898, 0.6123], ["O", 0.1107, 0.2395, 0.8339], ["O", 0.8504, 0.6649, 0.9628], ["O", 0.9963, 0.5076, 0.6121], ["O", 0.799, 0.0629, 0.8253], ["Nd", 0.6511, 0.0913, 0.6496], ["Al", 0.9805, 0.1264, 0.6894], ["Al", 0.6852, 0.6478, 0.8741], ["O", 0.6431, 0.1784, 0.6963], ["O", 0.6632, 0.3451, 0.9674], ["O", 0.9892, 0.2949, 0.7007], ["O", 0.431, 0.2385, 0.6778], ["O", 0.2188, 0.4578, 0.9175], ["O", 0.0199, 0.0152, 0.9664], ["Nd", 0.4676, 0.8315, 0.8661], ["O", 0.2632, 0.8711, 0.6751], ["Nd", 0.3367, 0.4429, 0.8392], ["O", 0.2356, 0.8103, 0.7738], ["Nd", 0.4936, 0.6206, 0.9269], ["Nd", 0.7436, 0.7858, 0.7478], ["Nd", 0.7545, 0.8003, 0.6486], ["O", 0.1181, 0.6251, 0.9209], ["O", 0.8323, 0.0531, 0.6669], ["O", 0.1662, 0.3653, 0.9681], ["O", 0.1792, 0.3486, 0.6122]]}, "structure_after_r2scan": {"lattice_angstrom": [[9.228, 5.328, 0.0], [-9.228, 5.328, 0.0], [0.0, 0.0, 47.418]], "sites_fractional": [["Si", 0.9995, 0.4989, 0.5786], ["Si", 0.1658, 0.837, 0.5784], ["Si", 0.9979, 0.9991, 0.5793], ["Si", 0.1656, 0.3327, 0.5786], ["Si", 0.3351, 0.6663, 0.5687], ["Si", 0.3334, 0.1725, 0.5786], ["Si", 0.5067, 0.5084, 0.579], ["Si", 0.6685, 0.8401, 0.5778], ["Si", 0.492, 0.9976, 0.579], ["Si", 0.6674, 0.3351, 0.5799], ["Si", 0.8345, 0.6694, 0.5782], ["Si", 0.8331, 0.1687, 0.5801], ["C", 0.1665, 0.6672, 0.5653], ["C", 0.3313, 0.003, 0.5649], ["C", 0.165, 0.1674, 0.565], ["C", 0.3345, 0.4989, 0.5644], ["C", 0.4996, 0.8358, 0.5638], ["C", 0.503, 0.3382, 0.5657], ["C", 0.6701, 0.6727, 0.5648], ["C", 0.8349, 0.0048, 0.565], ["C", 0.6635, 0.1655, 0.5666], ["C", 0.8344, 0.5011, 0.5652], ["C", 0.9998, 0.8336, 0.5648], ["C", 0.9999, 0.3346, 0.5654], ["Si", 0.1657, 0.6666, 0.5241], ["Si", 0.3329, 0.0014, 0.5253], ["Si", 0.1655, 0.1661, 0.5254], ["Si", 0.3336, 0.4986, 0.524], ["Si", 0.5008, 0.8346, 0.5238], ["Si", 0.5011, 0.3342, 0.5256], ["Si", 0.6682, 0.6678, 0.5252], ["Si", 0.8343, 0.0012, 0.5254], ["Si", 0.6658, 0.1666, 0.526], ["Si", 0.833, 0.4995, 0.5253], ["Si", 0.9999, 0.8339, 0.5252], ["Si", 0.999, 0.3324, 0.5255], ["C", 0.1667, 0.5, 0.5117], ["C", 0.3333, 0.8333, 0.5117], ["C", 0.1667, 1.0, 0.5117], ["C", 0.3333, 0.3333, 0.5117], ["C", 0.5, 0.6667, 0.5117], ["C", 0.5, 0.1667, 0.5117], ["C", 0.6667, 0.5, 0.5117], ["C", 0.8333, 0.8333, 0.5117], ["C", 0.6667, 1.0, 0.5117], ["C", 0.8333, 0.3333, 0.5117], ["C", 0.0, 0.6667, 0.5117], ["C", 0.0, 0.1667, 0.5117], ["Si", 0.1667, 0.5, 0.4717], ["Si", 0.3333, 0.8333, 0.4717], ["Si", 0.1667, 1.0, 0.4717], ["Si", 0.3333, 0.3333, 0.4717], ["Si", 0.5, 0.6667, 0.4717], ["Si", 0.5, 0.1667, 0.4717], ["Si", 0.6667, 0.5, 0.4717], ["Si", 0.8333, 0.8333, 0.4717], ["Si", 0.6667, 1.0, 0.4717], ["Si", 0.8333, 0.3333, 0.4717], ["Si", 0.0, 0.6667, 0.4717], ["Si", 0.0, 0.1667, 0.4717], ["C", 0.1667, 0.6667, 0.4584], ["C", 0.3333, 0.0, 0.4584], ["C", 0.1667, 0.1667, 0.4584], ["C", 0.3333, 0.5, 0.4584], ["C", 0.5, 0.8333, 0.4584], ["C", 0.5, 0.3333, 0.4584], ["C", 0.6667, 0.6667, 0.4584], ["C", 0.8333, 0.0, 0.4584], ["C", 0.6667, 0.1667, 0.4584], ["C", 0.8333, 0.5, 0.4584], ["C", 0.0, 0.8333, 0.4584], ["C", 0.0, 0.3333, 0.4584], ["Si", 0.1667, 0.6667, 0.4186], ["Si", 0.3333, 0.0, 0.4186], ["Si", 0.1667, 0.1667, 0.4186], ["Si", 0.3333, 0.5, 0.4186], ["Si", 0.5, 0.8333, 0.4186], ["Si", 0.5, 0.3333, 0.4186], ["Si", 0.6667, 0.6667, 0.4186], ["Si", 0.8333, 0.0, 0.4186], ["Si", 0.6667, 0.1667, 0.4186], ["Si", 0.8333, 0.5, 0.4186], ["Si", 0.0, 0.8333, 0.4186], ["Si", 0.0, 0.3333, 0.4186], ["C", 1.0, 0.5, 0.4055], ["C", 0.1667, 0.8333, 0.4055], ["C", 0.0, 0.0, 0.4055], ["C", 0.1667, 0.3333, 0.4055], ["C", 0.3333, 0.6667, 0.4055], ["C", 0.3333, 0.1667, 0.4055], ["C", 0.5, 0.5, 0.4055], ["C", 0.6667, 0.8333, 0.4055], ["C", 0.5, 1.0, 0.4055], ["C", 0.6667, 0.3333, 0.4055], ["C", 0.8333, 0.6667, 0.4055], ["C", 0.8333, 0.1667, 0.4055], ["Si", 1.0, 0.5, 0.3655], ["Si", 0.1667, 0.8333, 0.3655], ["Si", 0.0, 0.0, 0.3655], ["Si", 0.1667, 0.3333, 0.3655], ["Si", 0.3333, 0.6667, 0.3655], ["Si", 0.3333, 0.1667, 0.3655], ["Si", 0.5, 0.5, 0.3655], ["Si", 0.6667, 0.8333, 0.3655], ["Si", 0.5, 1.0, 0.3655], ["Si", 0.6667, 0.3333, 0.3655], ["Si", 0.8333, 0.6667, 0.3655], ["Si", 0.8333, 0.1667, 0.3655], ["C", 0.1667, 0.6667, 0.3522], ["C", 0.3333, 0.0, 0.3522], ["C", 0.1667, 0.1667, 0.3522], ["C", 0.3333, 0.5, 0.3522], ["C", 0.5, 0.8333, 0.3522], ["C", 0.5, 0.3333, 0.3522], ["C", 0.6667, 0.6667, 0.3522], ["C", 0.8333, 0.0, 0.3522], ["C", 0.6667, 0.1667, 0.3522], ["C", 0.8333, 0.5, 0.3522], ["C", 0.0, 0.8333, 0.3522], ["C", 0.0, 0.3333, 0.3522], ["H", 0.1667, 0.6667, 0.3297], ["H", 0.3333, 0.0, 0.3297], ["H", 0.1667, 0.1667, 0.3297], ["H", 0.3333, 0.5, 0.3297], ["H", 0.5, 0.8333, 0.3297], ["H", 0.5, 0.3333, 0.3297], ["H", 0.6667, 0.6667, 0.3297], ["H", 0.8333, 0.0, 0.3297], ["H", 0.6667, 0.1667, 0.3297], ["H", 0.8333, 0.5, 0.3297], ["H", 0.0, 0.8333, 0.3297], ["H", 0.0, 0.3333, 0.3297], ["Si", 0.996, 0.4933, 0.0006], ["Si", 0.1644, 0.8318, 0.0079], ["Si", 0.0024, 0.0033, 0.9999], ["Si", 0.1647, 0.3346, 0.0016], ["Si", 0.3348, 0.6644, 0.9992], ["Si", 0.3333, 0.1668, 0.0006], ["Si", 0.5005, 0.493, 0.999], ["Si", 0.6689, 0.8305, 0.9964], ["Si", 0.4985, 0.9954, 0.9979], ["Si", 0.6667, 0.3326, 0.0007], ["Si", 0.8367, 0.6632, 0.997], ["Si", 0.8311, 0.1679, 0.998], ["C", 0.1662, 0.6642, 0.0129], ["C", 0.3333, 0.9986, 0.013], ["C", 0.1682, 0.1683, 0.0136], ["C", 0.3359, 0.5001, 0.0131], ["C", 0.5013, 0.8308, 0.0116], ["C", 0.4997, 0.3301, 0.0142], ["C", 0.6685, 0.664, 0.0109], ["C", 0.8324, 0.9993, 0.0116], ["C", 0.6631, 0.1633, 0.0126], ["C", 0.8341, 0.4991, 0.0131], ["C", 0.9977, 0.8323, 0.0133], ["C", 0.9973, 0.3306, 0.0142], ["Si", 0.1667, 0.6657, 0.0538], ["Si", 0.3343, 0.0006, 0.0537], ["Si", 0.1669, 0.1676, 0.0531], ["Si", 0.335, 0.5006, 0.0528], ["Si", 0.5013, 0.8328, 0.052], ["Si", 0.4999, 0.3332, 0.0533], ["Si", 0.667, 0.6661, 0.0517], ["Si", 0.8326, 0.0001, 0.0519], ["Si", 0.6661, 0.1655, 0.0524], ["Si", 0.8329, 0.4995, 0.0528], ["Si", 0.9983, 0.8328, 0.0536], ["Si", 0.9983, 0.3318, 0.0532], ["C", 0.1667, 0.5, 0.0663], ["C", 0.3333, 0.8333, 0.0663], ["C", 0.1667, 1.0, 0.0663], ["C", 0.3333, 0.3333, 0.0663], ["C", 0.5, 0.6667, 0.0663], ["C", 0.5, 0.1667, 0.0663], ["C", 0.6667, 0.5, 0.0663], ["C", 0.8333, 0.8333, 0.0663], ["C", 0.6667, 1.0, 0.0663], ["C", 0.8333, 0.3333, 0.0663], ["C", 0.0, 0.6667, 0.0663], ["C", 0.0, 0.1667, 0.0663], ["Si", 0.1667, 0.5, 0.1062], ["Si", 0.3333, 0.8333, 0.1062], ["Si", 0.1667, 1.0, 0.1062], ["Si", 0.3333, 0.3333, 0.1062], ["Si", 0.5, 0.6667, 0.1062], ["Si", 0.5, 0.1667, 0.1062], ["Si", 0.6667, 0.5, 0.1062], ["Si", 0.8333, 0.8333, 0.1062], ["Si", 0.6667, 1.0, 0.1062], ["Si", 0.8333, 0.3333, 0.1062], ["Si", 0.0, 0.6667, 0.1062], ["Si", 0.0, 0.1667, 0.1062], ["C", 0.1667, 0.6667, 0.1195], ["C", 0.3333, 0.0, 0.1195], ["C", 0.1667, 0.1667, 0.1195], ["C", 0.3333, 0.5, 0.1195], ["C", 0.5, 0.8333, 0.1195], ["C", 0.5, 0.3333, 0.1195], ["C", 0.6667, 0.6667, 0.1195], ["C", 0.8333, 0.0, 0.1195], ["C", 0.6667, 0.1667, 0.1195], ["C", 0.8333, 0.5, 0.1195], ["C", 0.0, 0.8333, 0.1195], ["C", 0.0, 0.3333, 0.1195], ["Si", 0.1667, 0.6667, 0.1593], ["Si", 0.3333, 0.0, 0.1593], ["Si", 0.1667, 0.1667, 0.1593], ["Si", 0.3333, 0.5, 0.1593], ["Si", 0.5, 0.8333, 0.1593], ["Si", 0.5, 0.3333, 0.1593], ["Si", 0.6667, 0.6667, 0.1593], ["Si", 0.8333, 0.0, 0.1593], ["Si", 0.6667, 0.1667, 0.1593], ["Si", 0.8333, 0.5, 0.1593], ["Si", 0.0, 0.8333, 0.1593], ["Si", 0.0, 0.3333, 0.1593], ["C", 1.0, 0.5, 0.1725], ["C", 0.1667, 0.8333, 0.1725], ["C", 0.0, 0.0, 0.1725], ["C", 0.1667, 0.3333, 0.1725], ["C", 0.3333, 0.6667, 0.1725], ["C", 0.3333, 0.1667, 0.1725], ["C", 0.5, 0.5, 0.1725], ["C", 0.6667, 0.8333, 0.1725], ["C", 0.5, 1.0, 0.1725], ["C", 0.6667, 0.3333, 0.1725], ["C", 0.8333, 0.6667, 0.1725], ["C", 0.8333, 0.1667, 0.1725], ["Si", 1.0, 0.5, 0.2124], ["Si", 0.1667, 0.8333, 0.2124], ["Si", 0.0, 0.0, 0.2124], ["Si", 0.1667, 0.3333, 0.2124], ["Si", 0.3333, 0.6667, 0.2124], ["Si", 0.3333, 0.1667, 0.2124], ["Si", 0.5, 0.5, 0.2124], ["Si", 0.6667, 0.8333, 0.2124], ["Si", 0.5, 1.0, 0.2124], ["Si", 0.6667, 0.3333, 0.2124], ["Si", 0.8333, 0.6667, 0.2124], ["Si", 0.8333, 0.1667, 0.2124], ["C", 0.1667, 0.6667, 0.2257], ["C", 0.3333, 0.0, 0.2257], ["C", 0.1667, 0.1667, 0.2257], ["C", 0.3333, 0.5, 0.2257], ["C", 0.5, 0.8333, 0.2257], ["C", 0.5, 0.3333, 0.2257], ["C", 0.6667, 0.6667, 0.2257], ["C", 0.8333, 0.0, 0.2257], ["C", 0.6667, 0.1667, 0.2257], ["C", 0.8333, 0.5, 0.2257], ["C", 0.0, 0.8333, 0.2257], ["C", 0.0, 0.3333, 0.2257], ["H", 0.1667, 0.6667, 0.2483], ["H", 0.3333, 0.0, 0.2483], ["H", 0.1667, 0.1667, 0.2483], ["H", 0.3333, 0.5, 0.2483], ["H", 0.5, 0.8333, 0.2483], ["H", 0.5, 0.3333, 0.2483], ["H", 0.6667, 0.6667, 0.2483], ["H", 0.8333, 0.0, 0.2483], ["H", 0.6667, 0.1667, 0.2483], ["H", 0.8333, 0.5, 0.2483], ["H", 0.0, 0.8333, 0.2483], ["H", 0.0, 0.3333, 0.2483], ["O", 0.5836, 0.2109, 0.9202], ["O", 0.2215, 0.5335, 0.7274], ["Al", 0.2862, 0.9073, 0.7985], ["Nd", 0.2999, 0.736, 0.6384], ["O", 0.1435, 0.2315, 0.7468], ["Al", 0.1269, 0.4882, 0.8914], ["O", 0.4943, 0.4639, 0.9648], ["Nd", 0.4319, 0.6418, 0.6989], ["O", 0.5706, 0.556, 0.6755], ["O", 0.9559, 0.343, 0.7545], ["O", 0.503, 0.2659, 0.7321], ["Nd", 0.3821, 0.0534, 0.7077], ["O", 0.7583, 0.6381, 0.8412], ["O", 0.8378, 0.1828, 0.6145], ["O", 0.7147, 0.6968, 0.9055], ["O", 0.1652, 0.9726, 0.9168], ["O", 0.657, 0.8547, 0.6111], ["O", 0.6882, 0.3517, 0.6146], ["O", 0.7099, 0.095, 0.7776], ["Nd", 0.9205, 0.8661, 0.8212], ["O", 0.1566, 0.9703, 0.7279], ["O", 0.8175, 0.6637, 0.7863], ["O", 0.8652, 0.5183, 0.6648], ["O", 0.4221, 0.3219, 0.9155], ["O", 0.8238, 0.1809, 0.9642], ["Al", 0.8421, 0.5088, 0.6281], ["O", 0.9719, 0.9356, 0.8673], ["Al", 0.0543, 0.0379, 0.7434], ["Nd", 0.2126, 0.9983, 0.8672], ["Nd", 0.8993, 0.1146, 0.8701], ["O", 0.696, 0.4505, 0.8876], ["O", 0.3417, 0.1689, 0.966], ["O", 0.9912, 0.9828, 0.6131], ["Al", 0.501, 0.2898, 0.947], ["O", 0.0054, 0.4886, 0.9663], ["O", 0.9628, 0.9874, 0.776], ["O", 0.4482, 0.2066, 0.8595], ["Nd", 0.3677, 0.3705, 0.6461], ["Nd", 0.9786, 0.2031, 0.793], ["O", 0.121, 0.1754, 0.6651], ["O", 0.3324, 0.1825, 0.6126], ["Nd", 0.014, 0.723, 0.6951], ["Nd", 0.7414, 0.0901, 0.728], ["O", 0.3042, 0.864, 0.8811], ["Al", 0.5333, 0.2859, 0.8915], ["Al", 0.6399, 0.9455, 0.8006], ["O", 0.5027, 0.5517, 0.742], ["O", 0.5011, 0.5761, 0.8703], ["Nd", 0.1667, 0.1937, 0.9337], ["Nd", 0.5677, 0.1975, 0.8161], ["Nd", 0.3669, 0.6596, 0.7689], ["Nd", 0.8371, 0.4206, 0.9262], ["Nd", 0.6456, 0.402, 0.6969], ["Nd", 0.0235, 0.3193, 0.6492], ["Nd", 0.2879, 0.8437, 0.9284], ["Nd", 0.1727, 0.0045, 0.6436], ["Al", 0.7142, 0.5279, 0.8114], ["O", 0.2309, 0.5493, 0.8611], ["Nd", 0.9157, 0.8518, 0.9277], ["O", 0.1659, 0.8266, 0.6125], ["Al", 0.1588, 0.4989, 0.9479], ["O", 0.4802, 0.9826, 0.9639], ["O", 0.2713, 0.4463, 0.7922], ["O", 0.9, 0.9804, 0.721], ["O", 0.5268, 0.4022, 0.8078], ["O", 0.9229, 0.0667, 0.9169], ["O", 0.3746, 0.0935, 0.7873], ["O", 0.5115, 0.5279, 0.6126], ["O", 0.2508, 0.5192, 0.661], ["O", 0.8415, 0.5905, 0.7289], ["O", 0.8313, 0.6568, 0.6134], ["Al", 0.087, 0.3502, 0.7302], ["O", 0.7871, 0.4117, 0.8051], ["O", 0.1535, 0.892, 0.8227], ["O", 0.6701, 0.8272, 0.9618], ["O", 0.4637, 0.9193, 0.8137], ["O", 0.6628, 0.0127, 0.8801], ["O", 0.9453, 0.3444, 0.8924], ["O", 0.3126, 0.6486, 0.9645], ["O", 0.51, 0.8152, 0.6623], ["O", 0.6025, 0.7762, 0.788], ["O", 0.5608, 0.8423, 0.7296], ["O", 0.9559, 0.8677, 0.6729], ["Nd", 0.3903, 0.3244, 0.7655], ["O", 0.4662, 0.7914, 0.9145], ["Nd", 0.6743, 0.0153, 0.9303], ["Nd", 0.9527, 0.5559, 0.7693], ["O", 0.468, 0.9684, 0.6127], ["O", 0.0968, 0.2156, 0.8351], ["O", 0.8633, 0.6709, 0.9633], ["O", 0.9986, 0.5057, 0.6139], ["O", 0.792, 0.0105, 0.8235], ["Nd", 0.6415, 0.0589, 0.6478], ["Al", 0.9648, 0.0642, 0.6865], ["Al", 0.6759, 0.5967, 0.8744], ["O", 0.6392, 0.1612, 0.6933], ["O", 0.6637, 0.3452, 0.9664], ["O", 0.9801, 0.2423, 0.7011], ["O", 0.4035, 0.2007, 0.672], ["O", 0.2206, 0.4381, 0.9174], ["O", 0.0225, 0.0092, 0.9664], ["Nd", 0.4627, 0.8012, 0.8661], ["O", 0.2409, 0.8494, 0.6731], ["Nd", 0.3203, 0.4174, 0.838], ["O", 0.2042, 0.7469, 0.7772], ["Nd", 0.4887, 0.5967, 0.9257], ["Nd", 0.7273, 0.746, 0.7504], ["Nd", 0.7325, 0.7746, 0.6466], ["O", 0.1095, 0.5979, 0.9192], ["O", 0.8116, 0.0185, 0.6662], ["O", 0.16, 0.3484, 0.9675], ["O", 0.1771, 0.3463, 0.6126]]}, "definitions": "The barrier for holes is the channel's valence edge less the insulator's, and that for electrons is the insulator's conduction edge less the channel's. By our own rule, the glass's valence edge passes over one filled level for every 20 anions, which in oxides usually puts it 0.2 to 0.7 eV under the highest, and with nitrogen can put it further. Its conduction edge passes over up to as many empty levels that are spread over fewer than ten atoms.", "run_times": ["r²SCAN and HSE06 on the channel's crystal in our DFT code (8 atoms): 8 s on 16 vCPUs (Intel Xeon).", "melt, quench and vibrations of the glass with PET-MAD, 6 runs (100 atoms): 1,075 to 3,062 s each on 4 vCPUs (AMD EPYC, Intel Xeon).", "r²SCAN relaxation of the glass in our DFT code, 6 runs (100 atoms): 158 to 390 s each on 16 vCPUs (AMD EPYC, Intel Xeon).", "levels of the glass in our DFT code, once with HSE06 and twice with dielectric-dependent PBE0, 6 runs (100 atoms): 225 to 413 s each on 16 vCPUs (AMD EPYC, Intel Xeon).", "melt and quench of the insulator on the channel with PET-MAD, 10 runs (280 atoms): 734 to 1,767 s each on 16 vCPUs (AMD EPYC, Intel Xeon).", "r²SCAN relaxation of the stack in our DFT code, 10 runs (376 atoms): 254 to 969 s each on 16 vCPUs (AMD EPYC, Intel Xeon)."]}